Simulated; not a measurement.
{"formula": "LaAuS", "space_group": "R-3m", "property": "relaxed structure and formation energy", "method": {"name": "r²SCAN+rVV10", "program": "dft"}, "notes": ["A learned potential took the relaxation's first steps, and DFT finished it. No distortion of lower symmetry was looked for, except any that an order of spins or orbitals brings, so the crystal may be unstable against one.", "The values with spin–orbit coupling rest on a further run, with no atom moved. All the others leave it out.", "The hull is built from a list of measured and predicted phases of these elements, in the same method. Most of those were relaxed by a learned potential and then loosely by DFT, which in a few left the potential's cell as it was.", "In our tests the cohesive energies of 22 transition metals missed by 0.4 eV per atom on average, and a compound carries its elements' errors in proportion.", "The states at the Fermi level are averaged over about 0.1 eV.", "The formation energy is relative to double hcp La, fcc Au and orthorhombic S₈.", "Our list of phases has no other structure of this formula, so none was compared."], "structure": {"cell": {"a": 4.712, "c": 23.922}, "sites": [["La", "6c", 0, 0, 0.0884], ["Au", "6c", 0, 0, 0.3359], ["S", "6c", 0, 0, 0.2106]], "relaxed_in": "r²SCAN+rVV10", "before_relaxation": {"source": "a calculated one from the Alexandria database", "space_group": "R-3m", "cell": {"a": 4.759, "c": 24.023}, "sites": [["La", "6c", 0, 0, 0.0893], ["Au", "6c", 0, 0, 0.3364], ["S", "6c", 0, 0, 0.2106]]}}, "values": {"formation_energy_eV_per_atom": -1.61, "energy_above_hull_meV_per_atom": 134, "cohesive_energy_eV_per_atom": 5.32, "band_gap_eV": 0.0, "states_at_fermi_level_per_eV_per_atom": 0.33, "unenhanced_sommerfeld_coefficient_mJ_per_K2_per_mol_of_atoms": 0.77, "density_g_per_cm3": 7.97, "volume_Å3_per_atom": 25.55, "magnetic_order": "none", "formation_energy_with_spin_orbit_eV_per_atom": -1.607, "band_gap_with_spin_orbit_eV": 0.0, "states_at_fermi_level_with_spin_orbit_per_eV_per_atom": 0.34, "dimensions_of_bonding": 3, "is_polar": false, "nearest_neighbours_Å": {"Au–Au": 2.72, "La–S": 2.84}, "neighbours": {"La": "4 S (3 at 2.84 and 1 at 2.92 Å) and 6 Au (3 at 3.41 and 3 at 3.48 Å)", "Au": "3 Au at 2.72 Å, 1 S at 3.00 Å and 6 La (3 at 3.41 and 3 at 3.48 Å)", "S": "4 La (3 at 2.84 and 1 at 2.92 Å) and 1 Au at 3.00 Å"}, "lowest_mixture_of_other_formulas": [{"formula": "La2S3", "space_group": "Pnma", "share_of_atoms": 0.556, "formation_energy_eV_per_atom": -2.538, "structure_is_from": "the Materials Project"}, {"formula": "LaAu3", "space_group": "Cmcm", "share_of_atoms": 0.444, "formation_energy_eV_per_atom": -0.751, "structure_is_from": "our own calculations"}], "energy_above_that_mixture_meV_per_atom": 134}, "notes_on_the_results": {"notes": ["Through its 4 S, La shares edges with 3 La, and corners with 6 La (La–S–La 112°). That count leaves out Au.", "No lower state came from starting with parallel spins."], "on_the_method": {"known_error": "On compounds with a large volume per atom in our tests, it missed measured formation enthalpies by 0.06 eV per atom and volumes by 1.7% on average. Its competing phases and elements may have used any of our builds. Put on one zero, their energies agreed within 0.13 meV per atom in nine of ten, but about one magnetic run in fifty ended in another state."}}, "run_times": {"relaxation_and_ground_state": ["The learned potential PET-MAD, first guess at the structure, which DFT may not use (6 atoms): 15 s on 4 vCPUs (Intel Xeon).", "r²SCAN+rVV10 single point, 5 runs (6 atoms): from 7 s (64 k-points, spin-polarised) to 22 s (784 k-points) on 4 vCPUs (Intel Xeon), summing to 68 s.", "r²SCAN+rVV10 relaxation (6 atoms, 256 k-points, 6 steps): 7 s on 16 vCPUs (Intel Xeon).", "r²SCAN+rVV10 single point with band energies (6 atoms, 338 k-points, bands at 154 k-points): 13 s on 16 vCPUs (Intel Xeon).", "r²SCAN+rVV10 single point with density of states (6 atoms, 108 k-points, 864-point k-mesh for the density of states): 16 s on 4 vCPUs (Intel Xeon).", "r²SCAN+rVV10+SOC single point with density of states (6 atoms, 108 k-points, 864-point k-mesh for the density of states): 24 s on 16 vCPUs (Intel Xeon).", "Together these used 18 vCPU-minutes."]}}